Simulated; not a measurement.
{"formula": "V3Mn4Si", "space_group": "R-3m", "property": "magnetic moments under pressure", "method": {"name": "r²SCAN, from cells of slightly less and more volume with the shape and atoms relaxed, at 0 K", "program": "dft", "known_error": "In our tests of r²SCAN on three strongly magnetic metals, the net moment's fall with pressure was within 12% of the measured one in two of them, but three times too small in YFe₂, and in 29 crystals whose d ln m/d ln V was 1 or more, another meta-GGA found no magnetic order in half, and typically differed by a factor of two in the rest."}, "notes": ["r²SCAN can give V, Cr or Mn moments that are too large, or that the real metal lacks, and may then make it far too soft. In one test, on ten metals in which a third or more of the atoms were of those elements and had at least 1 μB, three bulk moduli were 24 to 43% below the measured ones, and the rest within 18%.", "The remaining notes are on the crystal's structure and ground state.", "A non-collinear magnetic order, of which none was calculated, may be lower.", "r²SCAN can give a metal moments that are too large, or that the real one lacks, and can choose the wrong order.", "r²SCAN's large moments on V made several metals' volumes over 5% too large in our tests."], "structure": {"cell": {"a": 4.194, "c": 20.681}, "sites": [["V", "3a", 0, 0, 0], ["V", "6c", 0, 0, 0.2461], ["Mn", "6c", 0, 0, 0.1238], ["Mn", "6c", 0, 0, 0.375], ["Si", "3b", 0, 0, 0.5]], "relaxed_in": "r²SCAN", "starting_structure": "a guess, made by putting other elements into another crystal's structure, and relaxing or resizing it with learned potentials"}, "values": {"log_moment_slope_with_log_volume": 1.38, "hydrostatic_bulk_modulus_GPa": 115}, "ground_state": {"method": "r²SCAN", "program": "dft", "energy_above_hull_meV_per_atom": 0, "magnetic_order": "ferrimagnetic"}, "notes_on_the_results": {"notes": ["With 2% less and more volume (steps of 0.02 in ln V), and the shape and atoms relaxed, in the same magnetic order, the pressure changes by +2.38 and −2.23 GPa, which is a bulk modulus of 115 GPa. Each 1% of volume changes a by 0.34% and c by 0.33%.", "The integral of the spin density's size, which is 2.43 μB per atom, changes by −2.83% when squeezed and by +2.68% when stretched, so d ln m/d ln V is 1.38. The net moment changes by −0.043 and +0.020 μB per formula unit."]}, "run_times": {"this_property": ["r²SCAN relaxation in a fixed cell, 5 runs (8 atoms, 864 k-points, spin-polarised): from 12 s (1 step) to 24 s (4 steps) on 16 vCPUs (AMD EPYC), summing to 83 s."]}}